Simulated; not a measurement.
{"formula": "Cr4GeTe8", "space_group": "F-43m", "property": "surface energy and work function", "of": {"face": "(1 0 0)", "termination": "2 Te, with Cr2Te2 at 0.21 Å beneath it as cut"}, "method": {"name": "r²SCAN+rVV10 on a slab", "program": "dft", "known_error": "In our r²SCAN tests on four faces of Fe and Ni, work functions were 0.25 to 1.0 eV too low, and Fe's mean surface energy matched measurement; other magnets' are untested."}, "notes": ["The slab was started in the crystal's magnetic order, and no other was tried at the face.", "The surface stress is rough: in our test on one face of a metal, it went from 0.8 to 1.9 N/m with the mesh and the thickness.", "The moments are sizes, for each element's outermost atoms, however deep those lie. Each is within a sphere whose radius is about 0.4 of its atom's shortest bond, so a change in that bond at the face changes the value by that alone.", "The cut breaks 6.3 Cr–Te (2.79 Å) bonds per nm², for the two new faces together.", "The slab is bare and stoichiometric. A learned potential (PET-OMat) chose its cut and starting positions, from which r²SCAN+rVV10 relaxed it. A reconstruction may have been missed, and no other thickness was tried.", "The values leave out spin–orbit coupling.", "The remaining notes are on the crystal's structure and ground state.", "r²SCAN+rVV10 can give a metal moments that are too large, or that the real one lacks, and can choose the wrong order."], "caution": "Some of these results are doubtful; see the notes after them.", "structure": {"cell": {"a": 11.289}, "sites": [["Cr", "16e", 0.3823, 0.3823, 0.3823], ["Ge", "4a", 0, 0, 0], ["Te", "16e", 0.1371, 0.1371, 0.1371], ["Te", "16e", 0.6199, 0.6199, 0.6199]], "relaxed_in": "r²SCAN+rVV10", "starting_structure": "a calculated one, made by putting other elements into a structure from the Materials Project or the Crystallography Open Database and relaxing it with the learned potential PET-OMat", "slab": {"atoms": 26, "thickness_A": 11.3, "surface_cell": {"a": 7.98, "b": 7.98, "gamma": 90.0}}}, "values": {"surface_energy_J_per_m2": 0.38, "work_function_eV": 4.97, "tensile_surface_stress_averaged_over_directions_N_per_m": 0.6, "outer_atoms_move_out_from_slab_middle_A": {"Te": 0.04}, "moment_within_spheres_of_topmost_atoms_μB": {"Cr": 3.15}, "their_moment_within_spheres_in_the_crystal_μB": {"Cr": 3.1}}, "ground_state": {"method": "r²SCAN+rVV10", "program": "dft", "energy_above_hull_meV_per_atom": 39, "magnetic_order": "ferromagnetic"}, "notes_on_the_results": {"notes": ["The atoms of so soft a crystal can stay where the learned potential left them, with forces under the limit, so the outer atoms' moves are unsure.", "The remaining notes are on the crystal's structure and ground state.", "The crystal's relaxation began in space group Imm2 with 13 atoms in the primitive cell, and ended within 0.03 Å of the higher symmetry of space group F-43m.", "Spin–orbit coupling takes the ground state's density of states at the Fermi level from 0.27 to 0.20 per eV per atom."]}, "run_times": {"this_property": ["The learned potential PET-OMat, first guess at the structure, which DFT may not use (13 atoms): 7 s on 4 vCPUs (AMD EPYC).", "The learned potential PET-OMat, screening and relaxations of candidate slabs, 3 runs (at most 96 atoms): from 75 s (1 face) to 1.8 min (7 faces) on 16 vCPUs (AMD EPYC), summing to 4.4 min.", "r²SCAN+rVV10 relaxation in a fixed cell, 5 runs (spin-polarised, cell with vacuum): from 69 s (26 atoms, 25 k-points, 5 steps) to 38 min (52 atoms, 15 k-points, 21 steps) on 16 vCPUs, summing to 51 min.", "r²SCAN+rVV10 single point, 9 runs (spin-polarised): from 64 s (13 atoms, 490 k-points) to 13 min (26 atoms, 280 k-points) on 16 vCPUs, summing to 38 min.", "Together these used 25 vCPU-hours.", "These runs were for 5 cuts of its faces together."]}}